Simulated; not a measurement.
{"material": "MoSSe (S–Mo–Se from the bottom) on MoSSe (Se–Mo–S from the bottom), parallel, under a vertical pressure of 4 GPa", "series": ["MoSSe (S–Mo–Se from the bottom) on MoSSe (Se–Mo–S from the bottom), parallel: the vertical pressure changes"], "method": "Plane-wave PAW DFT in VASP, with static nuclei and a dipole correction, for a free-standing stack. It's relaxed in r²SCAN+rVV10 at 380 eV and 12×12 k-points, and again in each of rev-vdW-DF2, optB86b-vdW and LDA, on that method's own lattice. The lattice is the lone layer's. HSE06-D3(BJ) gives single points on the r²SCAN+rVV10 structures, at 350 eV and 9×9 k-points. Levels are generalised Kohn–Sham ones, on the mesh and the lines of symmetry, or for HSE06 on its mesh and at the main method's edges and valleys. Spin–orbit coupling is left out unless it's named, and starts with spin were tried in r²SCAN+rVV10. Each layer's type of structure is assumed, and it may never have been made in that form. The whole upper layer is shifted along the cell's long diagonal, and at each shift only its mean place in the plane is held. Each stacking keeps its symmetry, which in the hollows is threefold. Barriers and stresses are read from a Fourier series through those energies and slopes. The pressure is a constant force on the outermost atoms, whose work the energies include. Real bilayers switch by moving their walls, so the barrier gives no coercive field. The FFT grids are set by hand, so that compared runs share them, and VASP warns wherever one is under its accurate size.", "definitions": "In the eclipsed stacking the facing anions lie over each other, and the hollow ones are a third and two thirds of the cell's long diagonal from it. A stacking's letters are its planes' sites from the bottom, with capitals for the anions and a space between layers. Two layers are parallel if the sites run the same way from the first plane of each to its second. The binding energy is against the layers alone on the same lattice, per area of one interface, and a spacing is between the facing planes of atoms. The potential's step is the electrostatic potential in the vacuum above less that below, and so is positive where the dipole points up. An electron's vacuum level is that much higher below than above. The polarisation is the dipole per area, which is ε₀ times the step. The moved electrons are those that cross the middle of a gap as the layers are put together.", "known_errors": ["Against measurements, r²SCAN+rVV10's mean absolute error, as a share of their mean, is 16% for the steps of BN's and four dichalcogenides' parallel stacks of 2 to 6 layers (chiefly Wang et al., arXiv:2108.07659, and Cao et al., arXiv:2407.20303; 14 values, mostly too low; 18% in changes between like cases, with 13 of 16 the right way; mark met); 2.8% for a BN bilayer's steps up to 1.7 GPa (arXiv:2609.30491; 5 values, mostly too high; 13% in changes between like cases, with 10 of 10 the right way; mark met); 6% for the splittings at K between the layers of WSe₂ (2 values; 36% in changes between like cases, with 1 of 1 the right way; mark met); 7% for bilayers' shear modes (10 values, mostly too low; 29% in changes between like cases, with 4 of 4 the right way; mark met); 6% for their breathing modes (7 values, mostly too low; 48% in changes between like cases, with 5 of 5 the right way; mark met); 51% for a shear wall's width in WS₂ (Weston et al., arXiv:1911.12664, who don't define it; 1 value, too high; mark missed); 0.3% for hexagonal layers' lattice constants, against their bulk crystals' (11 values, mostly too high; 2.2% in changes between like cases, with 53 of 53 the right way; mark met); 1.6% for the distances between layers' middles, against their bulk crystals' (13 values, mostly too high; 3.4% in changes between like cases, with 67 of 67 the right way; mark met). The marks are our own, and were set beforehand.", "Barriers and binding energies weren't checked against measurements. In an early sample of these bilayers, the bridge's energy differs from the RPA's by 6% (40 cases, and 30% at worst) in r²SCAN+rVV10, and by 77% (40 cases, mostly above, and 124% at worst) in HSE06-D3(BJ). Neither the RPA nor HSE06-D3(BJ) has its own spacings, on which that energy depends steeply.", "The LDA has no long-range dispersion. Its binding energies in an early sample of bilayers differ from r²SCAN+rVV10's by 34% (144 cases, mostly below, and 50% at worst).", "In an early sample, Quantum ESPRESSO differs from VASP by 7% (47 cases, mostly below, and at worst −9.9 against +1.9 mV) in the step, and 11% (56 cases, mostly below, and 18% at worst) in the bridge's energy. Each such percentage is the sum of the differences' sizes over the sum of the values'. A later case can differ by more than the sample's worst.", "A Janus layer's own step differs between the codes through Quantum ESPRESSO's potentials, which were made for PBE. In one MoSSe layer its step is 11% under VASP's with PseudoDojo's and 5% over with SG15's, while harder potentials move VASP's by under 2%.", "Band edges and gaps weren't checked against measurements. These methods' gaps, HSE06's included, are usually under a free layer's quasiparticle gap."], "layers_from_the_bottom": [{"layer": "MoSSe (Se–Mo–S from the bottom)", "structure": "trigonal prismatic (H)", "r²SCAN+rVV10": {"own_lattice_constant_A": 3.236, "strain_percent": 0.0, "size_of_its_own_step_V": 0.741}}, {"layer": "MoSSe (S–Mo–Se from the bottom)", "structure": "trigonal prismatic (H)", "r²SCAN+rVV10": {"own_lattice_constant_A": 3.236, "strain_percent": 0.0, "size_of_its_own_step_V": 0.741}}], "symmetry": "The two hollow stackings are each other's mirror images, with the same energy and opposite dipoles. So only the first is listed, and the bridge and the eclipsed stacking have no vertical dipole.", "lattice_constant_A": {"r²SCAN+rVV10": 3.236, "rev-vdW-DF2": 3.228, "optB86b-vdW": 3.225, "LDA": 3.182}, "stackings": {"first hollow": {"sites": "AbA BcB", "spacing_A": {"r²SCAN+rVV10": 2.734, "rev-vdW-DF2": 2.663, "optB86b-vdW": 2.671, "LDA": 2.564}, "potential's_step_mV": {"r²SCAN+rVV10": -118.6, "rev-vdW-DF2": -126.7, "optB86b-vdW": -124.3, "LDA": -153.6, "HSE06-D3(BJ)": -113.9}, "upward_force_left_on_the_upper_layer_eV_per_A_per_cell": {"HSE06-D3(BJ)": -0.188}, "electrons_moved_up_1e12_per_cm2": {"r²SCAN+rVV10": [4.41]}, "rise_of_the_mean_potential_at_the_atoms_between_the_layers_mV": {"r²SCAN+rVV10": -116.0, "rev-vdW-DF2": -123.8, "rev-vdW-DF2 with spin–orbit coupling": -123.7, "optB86b-vdW": -121.2, "LDA": -149.4, "HSE06": -111.8}, "shear_mode_of_rigid_layers_per_cm": {"r²SCAN+rVV10": 29.2, "rev-vdW-DF2": 30.6, "optB86b-vdW": 30.3, "LDA": 33.6}, "breathing_mode_of_rigid_layers_per_cm": {"r²SCAN+rVV10": 52.3, "rev-vdW-DF2": 53.3, "optB86b-vdW": 52.7, "LDA": 55.8}, "gap_eV": {"r²SCAN+rVV10": 0.64, "rev-vdW-DF2": 0.588, "rev-vdW-DF2 with spin–orbit coupling": 0.577, "optB86b-vdW": 0.614, "LDA": 0.446, "HSE06": 1.019}, "valence_and_conduction_edges_against_the_vacuum_above_eV": {"r²SCAN+rVV10": [-4.634, -3.994], "rev-vdW-DF2": [-4.604, -4.017], "rev-vdW-DF2 with spin–orbit coupling": [-4.599, -4.023], "optB86b-vdW": [-4.567, -3.954], "LDA": [-4.483, -4.037], "HSE06": [-4.816, -3.797]}, "their_places": {"r²SCAN+rVV10": ["Γ, with 46% and 54% on the layers from the bottom", "K, with 100% and 0% on the layers from the bottom"], "rev-vdW-DF2 with spin–orbit coupling": ["Γ, with 46% and 54% on the layers from the bottom", "K, with 100% and 0% on the layers from the bottom"], "HSE06": ["Γ, with 46% and 54% on the layers from the bottom", "K, with 100% and 0% on the layers from the bottom"]}, "splitting_of_the_top_two_filled_levels_at_K_meV": {"r²SCAN+rVV10": 125.0, "rev-vdW-DF2": 135.0, "rev-vdW-DF2 with spin–orbit coupling": 135.0, "optB86b-vdW": 132.0, "LDA": 165.0, "HSE06": 121.0}}, "bridge": {"sites": "midway between the hollows", "energy_over_the_first_hollow_meV_per_cell": {"r²SCAN+rVV10": 38.12, "LDA": 47.68, "HSE06-D3(BJ)": 51.64}, "spacing_A": {"r²SCAN+rVV10": 2.828, "LDA": 2.671}, "upward_force_left_on_the_upper_layer_eV_per_A_per_cell": {"HSE06-D3(BJ)": -0.172}}, "eclipsed": {"sites": "AbA AbA", "energy_over_the_first_hollow_meV_per_cell": {"r²SCAN+rVV10": 208.15, "rev-vdW-DF2": 215.88, "optB86b-vdW": 211.33, "LDA": 229.96, "HSE06-D3(BJ)": 269.82}, "spacing_A": {"r²SCAN+rVV10": 3.308, "rev-vdW-DF2": 3.26, "optB86b-vdW": 3.265, "LDA": 3.225}, "upward_force_left_on_the_upper_layer_eV_per_A_per_cell": {"HSE06-D3(BJ)": -0.132}}}, "sliding_between_the_hollows": {"change_in_the_step_from_the_first_to_the_second_mV": {"r²SCAN+rVV10": 237.2, "rev-vdW-DF2": 253.5, "optB86b-vdW": 248.5, "LDA": 307.2, "HSE06-D3(BJ)": 227.9}, "half_the_change_in_polarisation_pC_per_m": {"r²SCAN+rVV10": 1.05, "rev-vdW-DF2": 1.122, "optB86b-vdW": 1.1, "LDA": 1.36, "HSE06-D3(BJ)": 1.009}, "methods_agree_on_that_change's_sign": "yes", "barrier_from_the_lower_hollow_meV_per_cell": {"r²SCAN+rVV10": 38.12, "LDA": 47.68}, "barrier_from_the_lower_hollow_meV_per_A2": {"r²SCAN+rVV10": 4.204, "LDA": 5.439}, "largest_shear_stress_out_of_the_lower_hollow_MPa": {"r²SCAN+rVV10": 1127.0, "rev-vdW-DF2": 1236.0, "optB86b-vdW": 1210.0, "LDA": 1488.0}}, "lone_wall_between_opposite_domains": {"model": "These are worked out from each method's sliding curve and the layer's stiffness, by the continuum Frenkel–Kontorova model of two flat sheets that share the strain, and not from a cell with a wall in it. A shear wall runs along the slip, and a tensile one across it. The width is the slip over its steepest gradient.", "layer's_C11_and_C12_N_per_m": {"r²SCAN+rVV10": [132.2, 31.5], "rev-vdW-DF2": [126.2, 28.2], "optB86b-vdW": [127.1, 28.4], "LDA": [135.2, 29.4]}, "shear_wall's_energy_eV_per_nm": {"r²SCAN+rVV10": 1.424, "rev-vdW-DF2": 1.466, "optB86b-vdW": 1.454, "LDA": 1.635}, "shear_wall's_width_nm": {"r²SCAN+rVV10": 2.55, "rev-vdW-DF2": 2.4, "optB86b-vdW": 2.44, "LDA": 2.26}, "tensile_wall's_energy_eV_per_nm": {"r²SCAN+rVV10": 2.307, "rev-vdW-DF2": 2.352, "optB86b-vdW": 2.334, "LDA": 2.614}, "tensile_wall's_width_nm": {"r²SCAN+rVV10": 4.14, "rev-vdW-DF2": 3.86, "optB86b-vdW": 3.91, "LDA": 3.62}}, "r²SCAN+rVV10_along_the_long_diagonal": {"shift_from_the_eclipsed_stacking_A": [0.0, 0.934, 1.868, 2.335, 2.802], "energy_meV_per_cell": [208.15, 123.92, 0.0, 21.32, 38.12], "spacing_A": [3.308, 3.056, 2.734, 2.783, 2.828], "potential's_step_mV": [0.0, -23.9, -118.6, -79.8, 0.0]}, "r²SCAN+rVV10_structure_in_the_first_hollow": {"cell_A": [[2.802, -1.6178, 0.0], [2.802, 1.6178, 0.0], [0.0, 0.0, 24.0]], "fractional_positions": {"Se": "0.0000 0.0000 0.3099; 0.3333 0.3333 0.6902", "Mo": "0.3333 0.3333 0.3799; 0.6667 0.6667 0.6201", "S": "0.0000 0.0000 0.4431; 0.3333 0.3333 0.5570"}}, "run_times": ["r²SCAN+rVV10 relaxation in VASP, 7 runs (3 to 6 atoms): 49 to 290 s each on 8 vCPUs (AMD EPYC, Intel Xeon).", "r²SCAN+rVV10 relaxation in VASP, 4 runs (6 atoms): 297 to 875 s each on 16 vCPUs (AMD EPYC).", "r²SCAN+rVV10 single point and bands in VASP (6 atoms): 114 s on 16 vCPUs (AMD EPYC).", "r²SCAN+rVV10 single points in VASP (6 atoms): 529 s on 8 vCPUs (AMD EPYC).", "rev-vdW-DF2 relaxation in VASP, 9 runs (3 to 6 atoms): 29 to 367 s each on 8 vCPUs (AMD EPYC, Intel Xeon).", "rev-vdW-DF2 single point and bands in VASP (6 atoms): 94 s on 8 vCPUs (AMD EPYC).", "rev-vdW-DF2 single point and bands with spin–orbit coupling in VASP (6 atoms): 267 s on 16 vCPUs (AMD EPYC).", "rev-vdW-DF2 single points in VASP (6 atoms): 229 s on 8 vCPUs (AMD EPYC).", "optB86b-vdW relaxation in VASP, 9 runs (3 to 6 atoms): 31 to 523 s each on 8 vCPUs (AMD EPYC, Intel Xeon).", "optB86b-vdW single point and bands in VASP (6 atoms): 54 s on 8 vCPUs (AMD EPYC).", "optB86b-vdW single points in VASP (6 atoms): 197 s on 8 vCPUs (AMD EPYC).", "LDA relaxation in VASP, 9 runs (3 to 6 atoms): 12 to 269 s each on 8 vCPUs (AMD EPYC, Intel Xeon).", "LDA single point and bands in VASP (6 atoms): 61 s on 8 vCPUs (Intel Xeon).", "LDA single points in VASP (6 atoms): 337 s on 8 vCPUs (AMD EPYC).", "HSE06-D3(BJ) single point in VASP, 3 runs (6 atoms): 438 to 1,082 s each on 32 vCPUs (AMD EPYC).", "r²SCAN+rVV10 single points with spin in VASP (6 atoms): 414 s on 8 vCPUs (AMD EPYC).", "r²SCAN+rVV10 single points of the layers, together and alone, in VASP (6 atoms): 154 s on 8 vCPUs (Intel Xeon)."]}